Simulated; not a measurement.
{"formula": "Cu3PSe4", "space_group": "Pmn2_1", "property": "point defect", "of": {"defect": "As on Se's site", "site": ["Se", "4b", 0.2427, 0.6639, 0.6168]}, "method": {"name": "r²SCAN supercell at one k-point, searched from several starting structures in PBEsol, corrected for its size, and set against HSE06's band edges", "program": "VASP 6.6.1, with our DFT code for the band edges and the permittivity, and pydefect 0.10.1 for the correction", "known_error": "Twenty-four acceptors' levels were 0.26 eV from measured ones on average, and mostly too deep; formation energies were 0.5 eV off for Schottky and Frenkel pairs, nearly all in halides, and a like calculation of neutral oxygen vacancies was 0.8 eV off."}, "notes": ["Only the nearest neighbours are listed, so longer bonds may be left out.", "The remaining notes are on the crystal's structure and ground state.", "r²SCAN puts Cu's and Ag's filled d levels too high, so such a compound's gap is typically 0.6 to 1.1 eV too narrow, and can close."], "caution": "Some of these results are doubtful; see the notes after them.", "structure": {"cell": {"a": 7.675, "b": 6.668, "c": 6.377}, "sites": [["Cu", "2a", 0, 0.1539, 0], ["Cu", "4b", 0.2465, 0.3242, 0.4897], ["P", "2a", 0, 0.8275, 0.4989], ["Se", "2a", 0, 0.1453, 0.623], ["Se", "2a", 0, 0.8214, 0.1423], ["Se", "4b", 0.2427, 0.6639, 0.6168]], "relaxed_in": "r²SCAN", "starting_structure": "a measured one from the Crystallography Open Database"}, "values": {"host_band_gap_eV": 1.06, "stable_charges": [0, -1], "transition_levels": [{"charges": "0/-1", "above_valence_band_eV": 0.04, "below_conduction_band_eV": 1.02, "kind": "shallow acceptor"}], "formation_energy_with_fermi_level_at_valence_band_top_eV": {"0": 1.26, "-1": 1.29}, "formation_energy_with_fermi_level_in_mid_gap_eV": 0.76, "growth_for_these_energies": {"favours_the_defect": "most", "chemical_potentials_from_elements_at_0_K_eV": {"As": -0.11, "Se": -0.25}, "in_equilibrium_with": ["solid CuSe from our own calculations", "solid CuP₂ from the Materials Project", "solid CuAsSe from the Materials Project"]}}, "ground_state": {"method": "r²SCAN", "program": "our DFT code", "energy_above_hull_meV_per_atom": 0, "magnetic_order": "none"}, "notes_on_the_results": {"notes": ["Charges from +1 to −1 were calculated, in a supercell of 64 atoms whose images lie 12.0 Å apart. There, at one mean-value k-point, away from Γ, VASP relaxed eight defect structures with PBEsol, and then, with r²SCAN, the best at each charge that the defect held. A relaxation stops, often at its first step in the second functional, once it is predicted to gain under 4 meV more in the first or 8 meV in the second, and that gain is counted. One that runs out of steps may have up to 50 meV left. The size correction (after Kumagai and Oba) uses a static permittivity of 12.3 to 13.1 by axis, from our DFT code's perturbation theory with r²SCAN. That functional gives this crystal a direct gap of only 0.34 eV, so the permittivity is a rough one, from a coarse k-mesh that avoids the points of high symmetry. Of three sites it is on the one that is lowest at a charge of −1, by 0.10 and 0.11 eV in PBEsol. Its other charges were started only there, and on another site its levels may differ.", "Aligned by the mean electrostatic potential, HSE06's valence-band top lies 0.53 eV below r²SCAN's, and its conduction-band bottom 0.20 eV above r²SCAN's, whose gap is 0.34 eV with the supercell's settings. Unless it is said below, a deep level stays put while those edges move, so its depth changes by that edge's shift.", "The level (0/−1) is shallow: no deeper state of its hole was found by a search that began in PBEsol, and a hydrogen-like model with a calculated band mass of 0.44 free-electron masses binds it by roughly 0.038 eV.", "At a charge of −1, it has 1 P at 2.25 Å and 3 Cu at 2.33 to 2.35 Å, where Se had 1 P at 2.29 Å and 3 Cu at 2.38 to 2.44 Å."]}, "run_times": {"this_property": ["Our DFT code, r²SCAN single point (16 atoms, 36 k-points): 10 s on 4 vCPUs (AMD EPYC).", "Our DFT code, HSE06 single point with band energies (16 atoms, 54 k-points, bands at 3 k-points): 4.8 min on 16 vCPUs (AMD EPYC).", "Our DFT code, r²SCAN single point with band energies (16 atoms, 64 k-points, bands at 4 k-points): 28 s on 4 vCPUs (AMD EPYC).", "Our DFT code, r²SCAN DFPT permittivity and Born charges with their ground state (16 atoms, 36 k-points): 5.7 min on 16 vCPUs (AMD EPYC).", "Our DFT code, r²SCAN DFPT Γ-point phonons with their ground state (16 atoms, 36 k-points): 51 min on 16 vCPUs (AMD EPYC).", "pydefect, finite-size charge corrections, 7 runs: 2 s each on 4 vCPUs (AMD EPYC), summing to 14 s.", "Its runs, timed or not, include those on the perfect crystal, and any on an element, but not those behind its hull of competing phases."]}}